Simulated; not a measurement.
{"formula": "Rb2SnI2Br4", "space_group": "I4/m", "property": "band gap under pressure", "method": {"name": "r²SCAN+rVV10, from cells of slightly less and more volume with the shape and atoms relaxed, at 0 K", "program": "our DFT code", "known_error": "In our tests of r²SCAN on nine mostly stiff crystals without moments, the gap's dE/d ln V was on average 1.0 eV from the measured one and its dE/dP 7 meV per GPa, though a soft crystal's error per GPa can be many times that."}, "notes": ["The slopes leave out spin–orbit coupling, which can change them.", "The remaining notes are on the crystal's structure and ground state.", "The gap of a halide in r²SCAN+rVV10 is typically 25 to 35% too narrow, by our tests.", "With spin–orbit coupling a gap in r²SCAN+rVV10 is usually too narrow, so it needn't be nearer the real one than the gap without."], "structure": {"cell": {"a": 7.578, "c": 11.332}, "sites": [["Rb", "4d", 0, 0.5, 0.25], ["Sn", "2a", 0, 0, 0], ["I", "4e", 0, 0, 0.2514], ["Br", "8h", 0.1983, 0.2853, 0]], "relaxed_in": "r²SCAN+rVV10", "starting_structure": "a calculated one, made by putting other elements into a structure from the Materials Project or the Crystallography Open Database and relaxing it with the learned potential PET-OMat"}, "values": {"gap_slope_with_pressure_meV_per_GPa": -103, "gap_slope_with_log_volume_eV": 1.48, "least_direct_gap_slope_with_log_volume_eV": 1.48, "hydrostatic_bulk_modulus_GPa": 14.5}, "ground_state": {"method": "r²SCAN+rVV10", "program": "our DFT code", "energy_above_hull_meV_per_atom": 9, "band_gap_eV": 1.29, "band_gap_with_spin_orbit_eV": 1.13, "magnetic_order": "none"}, "repeats": [{"of": "a calculation under pressure", "report": ["This is VASP's calculation of the response to pressure, in r²SCAN+rVV10, after the crystal was relaxed again.", "Under pressure: with 2% less and more volume (steps of 0.02 in ln V), and the shape and atoms relaxed, the pressure changes by +0.31 and −0.27 GPa, which is a bulk modulus of 14.3 GPa.", "The r²SCAN+rVV10 gap changes by −29 meV when squeezed and by +32 meV when stretched, so dE/d ln V is 1.54 eV and dE/dP is −108.2 meV per GPa.", "The gap stays direct, so the least direct gap has the same slope.", "To allow for noise, this repeat takes a kink 1.5 times as large as a first run would. It may leave a strained cell's shape less fully relaxed, and doesn't refine its search for the band edges."], "run_times": {"this_calculation": ["The learned potential PET-OMat, finite-difference Hessian to precondition DFT's relaxation, 4 runs (9 atoms): 7 to 8 s each on 4 vCPUs (AMD EPYC), summing to 31 s."]}}], "notes_on_the_results": {"notes": ["With 2% less and more volume (steps of 0.02 in ln V), and the shape and atoms relaxed, the pressure changes by +0.31 and −0.27 GPa, which is a bulk modulus of 14.5 GPa. Each 1% of volume changes a by 0.39% and c by 0.21%.", "The r²SCAN+rVV10 gap changes by −29 meV when squeezed and by +31 meV when stretched, so dE/d ln V is 1.48 eV and dE/dP is −102.6 meV per GPa.", "The gap stays direct, so the least direct gap has nearly the same slope."]}, "run_times": {"this_property": ["Our DFT code, r²SCAN+rVV10 relaxation in a fixed cell, 7 runs (9 atoms, 5×5×5 k-mesh): from 6 s (1 step) to 12 s (3 steps) on 16 vCPUs, summing to 65 s.", "Our DFT code, r²SCAN+rVV10 single point with band energies, 3 runs (9 atoms, 3×3×3 k-mesh, bands at 14 k-points): 11 to 24 s each on 4 vCPUs (Intel Xeon), summing to 57 s.", "Together these used 21 vCPU-minutes."]}}